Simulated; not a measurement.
{"formula": "K3Cu2MgF9", "space_group": "Pmmm", "property": "relaxed structure and formation energy", "method": {"name": "r²SCAN+U (U = 3 eV on Cu)", "program": "dft", "known_error": "On oxides, oxysalts and halides of mono- and divalent Cu in our tests, each left out of the fit of its elements' energies, it missed measured formation enthalpies by 0.02 eV per atom on average. Its competing phases and elements may have used any of our builds. Put on one zero, their energies agreed within 0.13 meV per atom in nine of ten, but about one magnetic run in fifty ended in another state."}, "notes": ["A learned potential took the relaxation's first steps, and DFT finished it. No distortion of lower symmetry was looked for, except any that an order of spins or orbitals brings, so the crystal may be unstable against one.", "The hull is built from a list of measured and predicted phases of these elements, in the same method. Most of those were relaxed by a learned potential and then loosely by DFT, which in a few left the potential's cell as it was.", "The energies of the metals with a U, and of O₂, F₂ and Cl₂, each have a shift that is fitted to measured formation enthalpies.", "A label such as K1 counts that element's sites, in the structure's order.", "The formation energy is relative to bcc K, Cu's fitted energy, hcp Mg and F₂'s fitted energy.", "Its gap is called direct or indirect in the zone of the magnetic cell, which is twice as large as the crystal's primitive cell and folds its bands.", "In our tests on five chlorides and bromides, the gap in r²SCAN with a U was up to 1.5 eV too narrow. We have tested no fluoride, whose gap may be several eV too narrow.", "r²SCAN+U can choose the wrong magnetic order, or give one to a crystal that really has none.", "With a U, an order of the d orbitals can distort a crystal far more than it really does."], "caution": "Some of these results are doubtful; see the notes after them.", "values": {"formation_energy_eV_per_atom": -2.784, "energy_above_hull_meV_per_atom": 24, "band_gap_eV": 1.77, "gap_is_direct": false, "least_direct_gap_eV": 2.35, "density_g_per_cm3": 3.77, "volume_Å3_per_atom": 12.91, "magnetic_order": "antiferromagnetic", "kind_of_order_is_decided_in_this_method": false, "net_moment_μB_per_formula_unit": 0.0, "dimensions_of_bonding": 3, "is_polar": false, "nearest_neighbours_Å": {"Cu–F": 1.94, "Mg–F": 1.94, "K–F": 2.8}, "neighbours": {"K1 and K2": "12 F at 2.80 to 2.91 Å [KF₁₂ cuboctahedron]", "Cu": "6 F at 1.94 to 2.10 Å [CuF₆ octahedron]", "Mg": "6 F (2 at 1.94, 2 at 1.99 and 2 at 2.02 Å) [MgF₆ octahedron]", "F1 and F3": "2 Mg at 1.94 to 2.02 Å (180° apart) and 4 K at 2.80 to 2.86 Å", "F2, F4 and F5": "2 Cu at 1.94 to 2.09 Å (180° apart) and 4 K at 2.80 to 2.91 Å", "F6": "1 Mg at 1.99 Å, 1 Cu at 2.10 Å and 4 K at 2.80 Å"}, "shortest_distances_of_other_pairs_Å": {"K–Mg": 3.45, "K–Cu": 3.48, "K–K": 3.87, "Cu–Cu": 3.87, "Mg–Mg": 3.87}, "lowest_mixture_of_other_formulas": [{"formula": "KCuF3", "space_group": "I4/mcm", "share_of_atoms": 0.667, "formation_energy_eV_per_atom": -2.417, "structure_is_from": "the Materials Project"}, {"formula": "KMgF3", "space_group": "Pm-3m", "share_of_atoms": 0.333, "formation_energy_eV_per_atom": -3.59, "structure_is_from": "the Materials Project"}], "energy_above_that_mixture_meV_per_atom": 24}, "structure": {"cell": {"a": 3.871, "b": 4.044, "c": 12.368}, "sites": [["K", "1a", 0, 0, 0], ["K", "2q", 0, 0, 0.3364], ["Cu", "2t", 0.5, 0.5, 0.1693], ["Mg", "1h", 0.5, 0.5, 0.5], ["F", "1d", 0.5, 0, 0.5], ["F", "1f", 0.5, 0.5, 0], ["F", "1g", 0, 0.5, 0.5], ["F", "2r", 0, 0.5, 0.169], ["F", "2s", 0.5, 0, 0.1688], ["F", "2t", 0.5, 0.5, 0.3389]], "relaxed_in": "r²SCAN+U (U = 3 eV on Cu)", "before_relaxation": {"source": "a calculated one from the Materials Project", "space_group": "P4/mmm", "cell": {"a": 4.065, "c": 12.231}, "sites": [["K", "1a", 0, 0, 0], ["K", "2g", 0, 0, 0.3324], ["Cu", "2h", 0.5, 0.5, 0.1666], ["Mg", "1d", 0.5, 0.5, 0.5], ["F", "1c", 0.5, 0.5, 0], ["F", "2e", 0, 0.5, 0.5], ["F", "2h", 0.5, 0.5, 0.335], ["F", "4i", 0, 0.5, 0.1664]]}}, "notes_on_the_results": {"notes": ["The crystal's relaxation began in space group P4/mmm with 15 atoms in the primitive cell, and didn't keep that symmetry.", "Through its 6 F, Cu shares corners with 5 Cu (Cu–F–Cu 180°) and 1 Mg. Through its 6 F, Mg shares corners with 2 Cu and 4 Mg (Mg–F–Mg 180°). That count leaves out K.", "Another structure of this formula, one from the Materials Project in space group Pmm2, lies 3 meV per atom above the crystal, which counts as a tie, and has nearly the same volume.", "The magnetic order is in doubt, since the runs that ranked the orders may have filled the orbitals differently.", "Occupations of the d shells' natural orbitals, out of 1 for each spin, with U = 3 eV on Cu: Cu, majority 1.00 × 3, 0.99 × 2 and minority 1.00 × 3, 0.99, 0.18.", "The electrons with a U may settle in several states, and this is the lowest that a search found in this cell. The orbitals with a U have less symmetry than the starting structure, and the atoms were free to follow."]}, "run_times": {"relaxation_and_ground_state": ["The learned potential PET-MAD, first guess at the structure, which DFT may not use (15 atoms): 13 s on 4 vCPUs (AMD EPYC).", "r²SCAN+U single point, 24 runs: from 8 s (15 atoms, 50 k-points, spin-polarised) to 57 s (15 atoms, 196 k-points, spin-polarised) on 4 vCPUs, summing to 10 min.", "r²SCAN+U single point, 2 runs (30 atoms, 128 k-points, spin-polarised): 16 to 27 s each on 16 vCPUs (AMD EPYC).", "r²SCAN+U search for the lowest filling of the orbitals, 3 runs (spin-polarised, light settings): from 96 s (30 atoms, 12 k-points) to 3.1 min (15 atoms, 16 k-points) on 4 vCPUs (Intel Xeon), summing to 7.0 min.", "r²SCAN+U relaxation, 4 runs (spin-polarised): from 16 s (15 atoms, 50 k-points, 9 steps) to 77 s (30 atoms, 24 k-points, 11 steps) on 16 vCPUs, summing to 2.9 min.", "r²SCAN+U single point with band energies, 2 runs (30 atoms, 128 k-points, spin-polarised): 19 s (bands at 21 k-points) and 29 s (bands at 39 k-points) on 16 vCPUs (AMD EPYC).", "Together these used 2.3 vCPU-hours."]}}